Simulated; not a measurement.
{"material": "amorphous Ge₄₃Sb₂₃Se₁₈Te₁₆", "family": "selector and phase-change alloys", "design": {"base": "Ge", "second": "Se", "second_percent": 18, "third": "Sb", "third_percent": 23, "fourth": "Te", "fourth_percent": 16}, "nominal_atomic_percent": {"Ge": 43.0, "Sb": 23.0, "Se": 18.0, "Te": 16.0}, "method": "One cell of this glass, which learned potentials quenched from the melt and DFT then relaxed. One cell's values scatter about the glass's. The melts were cooled under a load, which was chosen to bring six trial glasses near their measured densities. So fast a quench leaves more disorder than a real glass has, and the composition may really crystallise or unmix. VASP then calculated the cells in r²SCAN+rVV10 at one k-point, without spin. A cell counts as relaxed if no force is over 0.15 eV/Å. A learned potential proposes how the ions follow a strain or a field, and directions in which it slides are pinned. That can leave one cell's modulus a fifth too high. The moduli are Voigt's averages, an upper bound. Neighbours are counted within 0.4 Å of the sum of their covalent radii but not across four-membered rings, and their means are over the atoms. The mean bond length averages each kind of bond's median. The formation energy is from the elements' crystals and molecules, whose runs had their own cutoff and k-meshes, with no correction. The electrons' responses are plain r²SCAN's. The spectrum is of independent electrons on a finer mesh, with the empty bands raised by HSE06's shift. Tauc's line is fitted where α is 100,000 to 400,000 per cm. The index is at 1550 nm, from that spectrum alone. The index leaves out the defects' absorption, below the Tauc gap or under 0.25 eV in r²SCAN. A nearly gapless cell's index can be a fifth from the others'.", "check_against_measurements": {"summary": "Against measurements on chalcogenide films and glasses, this method's mean error, and its root-mean-square error in a change, were: density 3% low and 4% (32 cases, and 1 with no value); Young's modulus 14% low and 20% (32 cases); index 7% high and 11% (18 cases); dielectric constant κ 4% high and 24% (8 cases, and 2 with no value); Tauc gap 22% low and 29% (27 cases). Over amorphous materials of all sorts, they were 1% high and 2% for 50 bond lengths, and 1% high and 13% for 53 coordination numbers. Between like materials the Tauc gap did no better than predicting no change. There were too few cases to judge dielectric constant κ. No formation energy or thermal conductivity was compared.", "properties": {"density": {"bar": "met", "least_change_taken_as_resolved": "10%"}, "Young's modulus": {"bar": "missed, with an error in a change of 20%, against a bar of 13% and 44% for predicting no change", "least_change_taken_as_resolved": "22%"}, "refractive index": {"bar": "missed, with an error in a change of 11%, against a bar of 3.5% and 22% for predicting no change", "least_change_taken_as_resolved": "13%"}, "mean bond length": {"bar": "missed, with an error in a change of 2.7% among films, against a bar of 2% and 22% for predicting no change", "least_change_taken_as_resolved": "4%"}, "mean coordination number": {"bar": "missed, with an error in a change of 13% (15% among films), against a bar of 10% and 69% for predicting no change", "least_change_taken_as_resolved": "17%"}}, "failed": {"Tauc gap, between like materials": "an error in a change of 29%, against a bar of 9% and 24% for predicting no change"}}, "atoms_in_the_cell": {"Ge": 44, "Sb": 24, "Se": 18, "Te": 16}, "density_g_per_cm3": 5.48, "youngs_modulus_gpa": 39.258, "mean_coordination": 3.176, "mean_bond_length_angstrom": 2.638, "formation_energy_ev_per_atom": 0.031, "refractive_index": 4.675, "tauc_gap_ev": 0.513, "bulk_modulus_gpa": 26.511, "shear_modulus_gpa": 15.663, "hse06_gap_between_levels_at_gamma_ev": 0.522, "failures": ["It gave no response to a field. Its gap in r²SCAN is under 0.25 eV, which is too narrow for a finite field."], "structure_from_the_learned_potential": {"cubic_cell_side_angstrom": 14.279, "positions_angstrom": {"Ge": [[10.054, 4.124, 1.913], [13.473, 2.959, 3.743], [5.09, 1.251, 4.667], [3.948, 0.444, 0.896], [0.161, 7.834, 12.845], [5.018, 4.777, 9.242], [4.913, 13.819, 2.951], [13.041, 5.957, 6.672], [3.373, 11.152, 5.969], [0.576, 13.607, 0.819], [4.377, 13.111, 10.478], [12.849, 2.463, 8.984], [12.101, 3.915, 5.623], [7.941, 5.727, 12.957], [7.623, 7.668, 7.696], [2.296, 2.883, 10.833], [7.841, 2.908, 2.332], [13.283, 0.37, 10.357], [9.919, 9.726, 0.432], [11.086, 7.146, 2.878], [11.277, 4.957, 13.743], [0.992, 0.957, 11.736], [9.868, 12.586, 12.115], [6.135, 0.576, 14.004], [2.349, 13.192, 11.861], [1.082, 5.317, 7.459], [7.358, 12.879, 13.078], [4.33, 8.933, 5.28], [7.389, 13.308, 3.125], [5.662, 1.001, 10.305], [1.353, 1.653, 3.302], [3.293, 10.923, 1.665], [10.461, 9.039, 9.133], [2.544, 2.591, 1.157], [2.745, 12.763, 0.023], [5.221, 7.624, 7.191], [11.669, 11.048, 3.646], [5.995, 8.03, 13.846], [3.118, 12.323, 3.739], [9.424, 12.387, 6.506], [13.537, 12.216, 9.616], [3.84, 12.589, 8.044], [10.196, 10.088, 6.931], [5.414, 9.748, 1.322]], "Sb": [[13.228, 7.582, 4.509], [7.501, 1.221, 8.375], [5.764, 5.906, 2.906], [13.464, 11.678, 13.97], [14.24, 12.608, 6.991], [7.98, 8.895, 9.993], [9.082, 13.182, 9.042], [9.634, 2.712, 10.778], [2.43, 5.27, 4.902], [7.031, 11.575, 5.767], [8.556, 5.19, 7.542], [11.086, 6.37, 8.553], [13.857, 10.224, 2.147], [11.91, 10.383, 10.917], [0.215, 1.8, 14.151], [4.035, 6.462, 0.71], [3.801, 6.486, 10.986], [6.901, 11.289, 8.733], [11.972, 4.461, 10.637], [2.15, 8.485, 1.516], [6.188, 2.649, 12.346], [1.172, 5.354, 10.429], [5.716, 13.972, 6.734], [0.621, 13.349, 3.516]], "Se": [[2.129, 9.075, 13.144], [7.372, 4.816, 9.904], [12.297, 9.984, 5.795], [3.744, 3.47, 12.695], [8.055, 0.72, 1.267], [9.233, 3.432, 13.312], [2.3, 8.026, 4.504], [8.635, 8.693, 5.783], [1.177, 11.392, 10.82], [4.924, 5.247, 6.863], [5.753, 3.619, 1.485], [9.905, 9.475, 2.961], [6.027, 8.94, 3.562], [4.04, 2.44, 9.081], [0.53, 2.898, 7.668], [10.111, 6.827, 12.556], [1.908, 14.031, 7.971], [1.189, 10.387, 6.543]], "Te": [[7.365, 2.524, 4.88], [10.84, 12.329, 0.476], [5.66, 11.284, 11.886], [0.199, 5.27, 2.917], [7.923, 6.914, 1.253], [13.732, 8.161, 10.372], [0.571, 5.331, 13.311], [2.789, 2.247, 5.442], [3.65, 8.537, 9.036], [11.318, 0.703, 12.146], [7.493, 11.459, 1.102], [10.833, 13.385, 4.55], [11.652, 2.013, 2.128], [9.979, 5.066, 4.462], [11.004, 2.056, 7.132], [12.529, 8.277, 0.476]]}}, "structure_relaxed_by_dft": {"cubic_cell_side_angstrom": 14.265, "positions_angstrom": {"Ge": [[10.278, 4.188, 1.877], [13.52, 2.848, 3.814], [5.139, 1.334, 4.602], [3.899, 0.523, 0.935], [14.106, 8.417, 12.456], [4.948, 4.712, 9.227], [4.905, 13.807, 2.958], [12.952, 5.842, 6.749], [3.393, 11.145, 5.978], [0.489, 13.562, 0.906], [4.329, 13.212, 10.566], [12.971, 2.238, 8.964], [12.162, 3.707, 5.735], [8.316, 5.798, 12.724], [7.66, 7.462, 7.6], [2.186, 2.897, 10.662], [7.977, 2.992, 2.264], [13.393, 0.261, 10.45], [9.847, 9.65, 0.581], [10.588, 7.405, 3.318], [11.912, 4.841, 13.257], [1.057, 0.941, 11.8], [9.889, 12.467, 12.002], [6.011, 0.692, 13.967], [2.297, 13.109, 11.943], [1.021, 5.294, 7.466], [7.323, 13.033, 12.978], [4.251, 8.889, 5.275], [7.409, 13.374, 3.097], [5.674, 1.084, 10.479], [1.391, 1.604, 3.331], [3.217, 10.85, 1.616], [10.387, 9.178, 9.187], [2.46, 2.625, 1.177], [2.708, 12.778, 0.102], [5.235, 7.535, 7.138], [11.66, 11.14, 3.695], [5.905, 8.13, 13.787], [3.129, 12.283, 3.714], [9.365, 12.333, 6.443], [13.533, 12.104, 9.679], [3.846, 12.63, 8.087], [10.154, 10.022, 6.898], [5.398, 9.812, 1.326]], "Sb": [[13.032, 7.522, 4.651], [7.548, 1.092, 8.56], [5.885, 6.039, 2.866], [13.461, 11.562, 14.013], [14.183, 12.584, 7.057], [7.882, 8.737, 9.914], [9.09, 12.966, 9.05], [9.694, 2.626, 10.79], [2.372, 5.325, 4.908], [6.897, 11.715, 5.648], [8.681, 5.006, 7.638], [11.174, 6.424, 8.695], [13.749, 10.101, 2.248], [11.808, 10.468, 10.978], [0.177, 1.778, 14.181], [4.052, 6.453, 0.699], [3.746, 6.416, 11.085], [6.825, 11.154, 8.713], [12.122, 4.299, 10.509], [2.04, 8.436, 1.167], [6.041, 2.91, 12.489], [1.007, 5.564, 10.3], [5.715, 14.064, 6.756], [0.61, 13.31, 3.602]], "Se": [[2.333, 8.829, 12.822], [7.305, 4.766, 9.906], [12.301, 10.026, 5.855], [3.481, 3.544, 12.668], [8.011, 0.792, 1.2], [9.099, 3.385, 13.213], [2.172, 8.037, 4.521], [8.79, 8.433, 5.732], [1.308, 11.304, 10.715], [4.859, 5.174, 6.844], [5.851, 3.754, 1.464], [9.67, 9.915, 3.087], [6.015, 8.997, 3.583], [4.113, 2.352, 9.027], [0.604, 2.824, 7.634], [10.582, 6.784, 12.421], [1.88, 14.035, 7.937], [1.208, 10.398, 6.608]], "Te": [[7.437, 2.587, 4.841], [10.833, 12.305, 0.407], [5.673, 11.322, 11.768], [0.118, 5.261, 3.02], [7.959, 7.04, 1.082], [14.079, 8.129, 9.725], [0.221, 5.785, 13.269], [2.83, 2.243, 5.457], [3.884, 8.526, 9.139], [11.324, 0.582, 12.139], [7.393, 11.589, 1.032], [10.846, 13.481, 4.6], [11.666, 1.918, 2.232], [10.068, 4.745, 4.588], [11.103, 1.785, 7.205], [12.142, 8.073, 1.042]]}}, "run_times": ["melt and quench on a learned NEP in LAMMPS, and an anneal on PET-MAD-S 1.6, 6 runs (98 to 102 atoms): 871 to 1,323 s each on 4 vCPUs (AMD EPYC).", "r²SCAN+rVV10 relaxation in VASP, 6 runs (98 to 102 atoms): 600 to 1,154 s each on 16 vCPUs (AMD EPYC, Intel Xeon).", "r²SCAN response to a field in VASP, 2 runs (98 to 102 atoms): 3,717 to 5,495 s each on 16 vCPUs (AMD EPYC).", "r²SCAN+rVV10 force constants in VASP, 2 runs (98 to 102 atoms): 469 to 543 s each on 16 vCPUs (AMD EPYC, Intel Xeon).", "r²SCAN+rVV10 elastic constants in VASP, 6 runs (98 to 102 atoms): 734 to 1,063 s each on 16 vCPUs (AMD EPYC, Intel Xeon).", "HSE06 levels in VASP, 4 runs (98 to 102 atoms): 64 to 310 s each on 16 vCPUs (AMD EPYC, Intel Xeon).", "r²SCAN optical spectrum in VASP, 4 runs (98 to 102 atoms): 403 to 625 s each on 16 vCPUs (AMD EPYC, Intel Xeon).", "r²SCAN response to a field in VASP, with no result, 2 runs: 36 to 60 s each on 16 vCPUs (AMD EPYC, Intel Xeon)."]}